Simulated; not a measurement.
{"formula": "Ba4Sb2O", "space_group": "I4/mmm", "property": "point defect", "of": {"defect": "O vacancy"}, "method": {"name": "r²SCAN+rVV10 supercell at one k-point, searched from several starting structures in PBEsol, corrected for its size, and set against HSE06's band edges", "program": "VASP 6.6.1, with our DFT code for the band edges and the permittivity, and pydefect 0.10.1 for the correction", "known_error": "Seven anion vacancies' levels were 0.6 eV from measured ones on average; formation energies were 0.5 eV off for Schottky and Frenkel pairs, nearly all in halides, and a like calculation of neutral oxygen vacancies was 0.8 eV off."}, "notes": ["Charges from +2 to 0 were calculated, in a supercell of 56 atoms whose images lie 10.5 Å apart. There, at one mean-value k-point, away from Γ, VASP relaxed five defect structures with PBEsol, and then, with r²SCAN+rVV10, the best at each charge that the defect held. A relaxation stops, often at its first step in the second functional, once it is predicted to gain under 4 meV more in the first or 8 meV in the second, and that gain is counted. One that runs out of steps may have up to 50 meV left. The size correction (after Kumagai and Oba) uses a static permittivity taken as 25 to over 200 by axis. In our DFT code's perturbation theory with r²SCAN a polar vibration is imaginary, at 81i cm⁻¹, so the crystal has no static permittivity of its own, and that vibration is taken as real and very soft.", "The remaining notes are on the crystal's structure and ground state.", "Without spin–orbit coupling, a narrow gap in r²SCAN+rVV10 of a compound of Sb, Te, Hg or Tl can be too wide as well as too narrow.", "With spin–orbit coupling a gap in r²SCAN+rVV10 is usually too narrow, so it needn't be nearer the real one than the gap without."], "caution": "Some of these results are doubtful; see the notes after them.", "structure": {"cell": {"a": 5.247, "c": 18.236}, "sites": [["Ba", "4c", 0, 0.5, 0], ["Ba", "4e", 0, 0, 0.1704], ["Sb", "4e", 0, 0, 0.3623], ["O", "2a", 0, 0, 0]], "relaxed_in": "r²SCAN+rVV10", "starting_structure": "a calculated one from the Materials Project"}, "values": {"host_band_gap_eV": 1.16, "stable_charges": [2, 1, 0], "further_charges_may_be_stable": true, "transition_levels": [{"charges": "+2/+1", "above_valence_band_eV": 0.2, "below_conduction_band_eV": 0.96}, {"charges": "+1/0", "above_valence_band_eV": null, "below_conduction_band_eV": null}], "formation_energy_with_fermi_level_at_valence_band_top_eV": {"+2": -1.31, "+1": -1.11, "0": null}, "formation_energy_with_fermi_level_in_mid_gap_eV": -0.53, "growth_for_these_energies": {"favours_the_defect": "most", "chemical_potentials_from_elements_at_0_K_eV": {"O": -5.94}, "in_equilibrium_with": ["elemental Ba", "solid Ba₅Sb₃ from the Materials Project"]}, "opposite_growth": {"chemical_potentials_from_elements_at_0_K_eV": {"O": -3.71}, "in_equilibrium_with": ["solid BaO from the Materials Project", "solid Ba₃Sb₂O from the Materials Project"], "adds_to_formation_energy_eV": 2.23}, "unpaired_electrons": {"+2": 0, "+1": 1}, "capture_of_a_carrier": {"charge_before": 2, "captures": "electron", "zero_phonon_line_eV": 0.95, "relaxation_energy_eV": 0.34, "mean_phonon_energy_meV": 15, "huang_rhys_factor": 21.8, "classical_barrier_to_nonradiative_capture_eV": 0.28, "emission_peak_if_radiative_eV": 0.62, "emission_width_at_300_K_eV": 0.32}}, "ground_state": {"method": "r²SCAN+rVV10", "program": "our DFT code", "energy_above_hull_meV_per_atom": 0, "magnetic_order": "none"}, "notes_on_the_results": {"notes": ["The perfect crystal gains by a distortion that a defect or a carrier set off in another calculation, so it is probably unstable at 0 K, and these numbers are for the undistorted form.", "Aligned by the mean electrostatic potential, HSE06's valence-band top lies 0.20 eV below r²SCAN+rVV10's, and its conduction-band bottom 0.12 eV above r²SCAN+rVV10's, whose gap is 0.84 eV with the supercell's settings. These values leave out spin–orbit coupling, which narrows the ground state's gap by 0.19 eV. Unless it is said below, a deep level stays put while those edges move, so its depth changes by that edge's shift.", "The level (+1/0) isn't given: a further electron may well be held like the one before it, but this method can't show how deeply. It isn't known whether the defect can turn negative.", "At a charge of +2, its 6 nearest Ba (at first 2.62 to 3.11 Å away) move about 0.2 Å outwards. At a charge of +1, with one unpaired electron and 86% of the atoms' spin on six Ba, its 6 nearest Ba (at first 2.62 to 3.11 Å away) move about 0.1 Å outwards.", "At a charge of +2 the defect can capture an electron from the conduction-band bottom, which frees 0.95 eV. The atoms then move, by 2.6 amu^½ Å in mass-weighted distance, and give 0.34 eV to phonons, so the emission peaks at 0.62 eV. Of that relaxation, 0.18 eV is the correction for the cell's size, mostly for the ions' polarisation beyond it. The motion and its forces are only those within the cell. By the forces that set off that motion, the phonons' mean energy is 15 meV, and so the Huang–Rhys factor is 22. That makes the band 0.17 eV wide at half its height in the cold, and 0.32 eV at 300 K. The two states' parabolas cross 0.28 eV up, which is the classical barrier to capture without light. Any error in HSE06's gap passes into these energies. Stiff modes rule the phonons' mean energy, so the Huang–Rhys factor is a lower bound. In our tests in GaN, this method's emission peaks were 0.15 to 0.9 eV too low.", "That near the valence-band top, and at so high a charge, (+2/+1) may not lie in the gap at all, given the error of the correction for the cell's size.", "These further numbers aren't settled. By r²SCAN+rVV10's own states, at +2, +1 and 0, (+1/0) lies 0.37 eV inside the conduction band.", "These numbers aren't settled, and are only for information. With the Fermi level at the valence-band top, the formation energy came out at 0.05 eV or less at a charge of 0. A bound isn't a run's energy, but that of the next charge with a weakly bound carrier added.", "O₂ is taken as no richer than at 1000 K and 1 bar, and all else is at 0 K. With the Fermi level less than 1.11 eV above the valence-band top its energy is below zero, so it would form until it had pushed the Fermi level back.", "Another form of this crystal is 4 meV per atom lower, so this one may be unstable to a distortion that this supercell can't hold."]}, "run_times": {"this_property": ["Our DFT code, r²SCAN single point, 2 runs (7 atoms): 7 s (36 k-points) and 10 s (147 k-points) on 4 vCPUs (AMD EPYC).", "Our DFT code, r²SCAN single point with band energies, 4 runs (7 atoms, 36 k-points): from 7 s (bands at 12 k-points) to 15 s (bands at 50 k-points) on 4 vCPUs (AMD EPYC), summing to 37 s.", "Our DFT code, HSE06 single point with band energies (7 atoms, 75 k-points, bands at 3 k-points): 43 s on 16 vCPUs (AMD EPYC).", "Our DFT code, r²SCAN single point with band energies (7 atoms, 72 k-points, bands at 4 k-points): 5 s on 4 vCPUs (AMD EPYC).", "Our DFT code, r²SCAN DFPT Γ-point phonons, permittivity and Born charges with their ground state (7 atoms, 100 k-points, 600-point k-mesh for the density and further k-points of its own for the field's response): 76 s on 16 vCPUs (Intel Xeon).", "pydefect, finite-size charge corrections, 7 runs: 2 s each on 4 vCPUs (AMD EPYC), summing to 14 s.", "Its runs, timed or not, include those on the perfect crystal, and any on an element, but not those behind its hull of competing phases."]}}